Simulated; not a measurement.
{"film": "amorphous In–Ga–Zn oxide (In:Ga:Zn = 1:1:2)", "defect": "one added H", "method": "Plane-wave PAW DFT in VASP 6.6.1, with the potentials In_d, Ga_d_GW, Zn, O and H, at 450 eV, in a periodic amorphous cell of about 72 metal atoms, made self-consistent at the one k-point (¼, ¼, ¼). Each run begins with a rough one in PBEsol, which in a charged cell gives a BRMIX warning, as it starts from neutral atoms. Every run is a single point at a structure that r²SCAN relaxed in our DFT code, in a cell that a learned potential had quenched. A defect's structure is a minimum from a search about one site. It needn't be the lowest there, nor its charge the stable one. The cell has one defect for about 100 O, and a uniform background cancels any charge. Its O are matched to the perfect film's by the least movement, which also names any vacant site, and a distance from the defect is from the nearest of that site and its H. The O K edge is the absorption of X-rays by one O's 1s electron, in the dipole approximation, as the mean of three polarisations. The cell is made self-consistent, without spin, with a whole 1s electron or half of one taken from that O and from the cell, in the meta-GGA r²SCAN or LAK. With that density held, the empty levels are found at four special k-points. A line's energy is its level, plus the cost in total energy of the whole hole in the same functional, plus one constant for each method, which puts crystalline ZnO's highest peak at 537.6 eV, the median of seven published spectra, which span 1.1 eV. Lines are Gaussians, 1 eV wide at half height, and there are no vibrations or excitations of a second electron. Everything is for 528 to 548 eV. The edge is where the cross-section first reaches 0.25 Mb, the mean energy is weighted by it, and a peak is a maximum that stands out by 3% of the highest. An initial-state shift is the depth of r²SCAN's 1s level with no hole, less the mean in the perfect cell. For that, the levels of the half of the atoms that lie furthest from the defect are aligned with the perfect cell's. The O is the hydroxyl's, or at a vacancy the one within 4 Å whose level the vacancy changes most, up or down. It's compared with the O at the same site of the perfect film. A film's spectrum would be the mean over all its O. The initial-state shifts aren't corrected for the charged defect's periodic images or background. In, Ga and Zn count as bonded to O within 2.65, 2.35 and 2.5 Å, and to H within 2.45, 2.2 and 2.25, and H to O within 1.3.", "film's_making": "The film is modelled by 8 cubic, periodic and stoichiometric cells of 162 atoms, with no surface and no hydrogen of their own. A learned potential cooled each from a melt, at 30 K/ps from 1,900 to 700 K, at no pressure. Most compositions were cooled more slowly, but those like this one then tend to crystallise. r²SCAN relaxed the cells to zero pressure, though a cube keeps a shear stress of about 1 GPa, and aged them: it put a vacancy (neutral, and +2) or a proton at each O, or a hydride beside each metal atom, relaxed, undid that and relaxed again, and kept any form that was over 0.04 eV lower with no O–O or metal–metal bond. A wider search can still find lower ones. A sputtered or ALD film isn't made so, and its structure may differ.", "known_errors": "At three sites in r²SCAN with a whole hole, a 3×3×3 mesh in place of the four k-points changed the cross-section by 1% on average, and moved the edge and peaks by at most 0.1 eV, though a faint peak can come or go. No larger cell was tried, and no second code has repeated a spectrum.", "lab_check": "Six measured peaks of crystalline β-Ga₂O₃, In₂O₃ and Mg(OH)₂ were compared with our nearest ones. On the scale that we had fixed beforehand, from the highest peaks of ZnO and MgO, r²SCAN's with a whole hole were 1.0 eV off on average, or 30% of the peaks' spacing, which misses our bar of 15%. That matched different peaks of MgO, so after seeing the spectra we set the scale here on ZnO alone. On it the miss is 0.5 eV (15%) with a whole hole in either functional, which is no fresh test. Half a hole does as well on the oxides, but gives no separate first peak in the hydroxide. The heights weren't checked, and we found no measured spectrum of a film like these or of a defect.", "series": "O K edges: added H atoms in amorphous In–Ga–Zn oxide (In:Ga:Zn = 1:1:2)", "cell": {"name": "cell 6, site 116, from a later search", "atoms_with_no_defect": "In18 Ga18 Zn36 O90", "side_Å": 12.8, "film's_density_g/cm³": 5.67}, "charge": "+1", "hydrogen_is": "a hydroxyl", "atoms_within_4_Å_of_the_defect_or_described_below,_by_their_numbers_in_this_cell,_xyz_in_Å": "H 162: 0.00 0.00 0.00; O 106: 0.21 -0.53 -0.82; O 155: -0.17 0.98 1.42; Zn 44: 1.76 0.42 1.67; Zn 56: -0.78 -2.34 -0.48; In 7: 1.97 0.75 -1.63; O 92: -1.19 -2.03 1.31; In 2: -1.20 -0.14 -2.41; In 13: -1.77 -0.20 2.04; O 81: 1.51 -1.50 1.89; O 77: 2.51 1.42 0.22; Zn 38: -0.42 2.81 1.15; O 113: 0.49 1.34 -2.93; O 154: -2.12 1.70 -1.97; O 123: -2.44 -1.80 -1.61; O 132: -3.40 -0.26 0.57; Ga 20: 0.14 -2.61 2.55; O 146: 2.87 -1.01 -2.41; O 76: 0.07 -1.27 -3.69", "about_this_form": ["The film doesn't go back once this defect is undone, so its changes include a lasting rearrangement."], "O": "atom 106", "is": "a hydroxyl's O", "neighbours_(and_how_many_O_each_metal_has)": "Zn at 2.09 Å (4 O), In at 2.16 Å (6 O), In at 2.32 Å (5 O); H at 0.995 Å", "from_the_defect_Å": 1.0, "in_the_perfect_film": "Zn at 1.98 Å (4 O), Zn at 2.07 Å (4 O), In at 2.14 Å (6 O), In at 2.24 Å (5 O)", "moved_from_there_Å": 0.22, "initial-state_shift_in_r²SCAN_eV": 0.57, "of_which_the_change_from_the_perfect_film_eV": 1.1, "absorption_in_the_perfect_film": {"cross-section_in_Mb_at_every_0.5_eV_from_528_eV": {"r²SCAN, whole hole": "0.00 0.00 0.00 0.00 0.01 0.03 0.08 0.20 0.41 0.61 0.76 0.84 0.85 0.72 0.65 0.73 0.91 0.99 0.95 0.88 0.83 0.78 0.77 0.71 0.58 0.45 0.39 0.38 0.35 0.30 0.27 0.28 0.30 0.31 0.27 0.25 0.29 0.36 0.41 0.41 0.37", "r²SCAN, half a hole": "0.00 0.00 0.00 0.01 0.03 0.07 0.13 0.24 0.38 0.56 0.77 0.86 0.82 0.75 0.67 0.77 0.96 1.03 1.03 1.04 1.07 1.09 1.07 0.98 0.81 0.67 0.58 0.52 0.44 0.37 0.35 0.35 0.37 0.33 0.28 0.30 0.36 0.43 0.47 0.45 0.40", "LAK, whole hole": "0.00 0.00 0.00 0.00 0.01 0.04 0.10 0.22 0.43 0.60 0.73 0.85 0.84 0.69 0.66 0.77 0.89 0.92 0.88 0.83 0.79 0.75 0.72 0.66 0.56 0.44 0.38 0.38 0.36 0.31 0.28 0.28 0.30 0.30 0.26 0.25 0.30 0.36 0.40 0.38 0.35"}, "peaks_in_eV_(and_Mb)": {"r²SCAN, whole hole": "533.8 (0.86), 536.5 (0.99), 544.4 (0.31), 547.2 (0.41)", "r²SCAN, half a hole": "533.5 (0.86), 538.6 (1.09), 547.1 (0.47)", "LAK, whole hole": "533.7 (0.88), 536.3 (0.92), 544.3 (0.31), 547.1 (0.40)"}, "edge_eV": {"r²SCAN, whole hole": 531.63, "r²SCAN, half a hole": 531.52, "LAK, whole hole": 531.57}, "mean_energy_eV": {"r²SCAN, whole hole": 538.28, "r²SCAN, half a hole": 538.53, "LAK, whole hole": 538.25}}, "absorption_with_the_defect": {"cross-section_in_Mb_at_every_0.5_eV_from_528_eV": {"r²SCAN, whole hole": "0.00 0.00 0.00 0.00 0.00 0.00 0.00 0.00 0.02 0.06 0.16 0.36 0.55 0.64 0.70 0.77 0.79 0.85 0.92 1.04 1.30 1.41 1.23 1.07 1.03 0.94 0.73 0.54 0.45 0.39 0.35 0.34 0.32 0.28 0.27 0.27 0.26 0.26 0.25 0.27 0.34", "r²SCAN, half a hole": "0.00 0.00 0.00 0.00 0.00 0.00 0.00 0.01 0.04 0.10 0.20 0.33 0.45 0.60 0.71 0.69 0.67 0.68 0.71 0.82 0.91 0.96 1.03 1.21 1.59 1.68 1.29 0.97 0.81 0.68 0.57 0.49 0.42 0.38 0.36 0.33 0.32 0.30 0.30 0.35 0.41", "LAK, whole hole": "0.00 0.00 0.00 0.00 0.00 0.00 0.00 0.00 0.02 0.06 0.15 0.32 0.51 0.61 0.71 0.83 0.85 0.85 0.90 1.00 1.25 1.42 1.24 1.00 0.95 0.90 0.74 0.57 0.46 0.40 0.36 0.34 0.32 0.29 0.28 0.27 0.26 0.26 0.26 0.27 0.32"}, "peaks_in_eV_(and_Mb)": {"r²SCAN, whole hole": "538.4 (1.42)", "r²SCAN, half a hole": "540.3 (1.72)", "LAK, whole hole": "538.5 (1.42)"}, "edge_eV": {"r²SCAN, whole hole": 533.25, "r²SCAN, half a hole": 533.2, "LAK, whole hole": 533.32}, "mean_energy_eV": {"r²SCAN, whole hole": 539.17, "r²SCAN, half a hole": 539.82, "LAK, whole hole": 539.19}}, "change_from_the_perfect_film_eV": {"edge": {"r²SCAN, whole hole": 1.62, "r²SCAN, half a hole": 1.68, "LAK, whole hole": 1.74}, "mean energy": {"r²SCAN, whole hole": 0.89, "r²SCAN, half a hole": 1.29, "LAK, whole hole": 0.94}}, "run_times": ["r²SCAN ground state, with core levels and field gradients, in VASP, 2 runs (162 to 163 atoms): 575 to 649 s each on 16 vCPUs (AMD EPYC).", "r²SCAN single point with a core hole, and its absorption at that density, in VASP, 2 runs (162 to 163 atoms): 2,011 to 3,376 s each on 16 vCPUs (AMD EPYC, Intel Xeon).", "r²SCAN single point with half a core hole, and its absorption at that density, in VASP, 2 runs (162 to 163 atoms): 2,085 to 2,252 s each on 16 vCPUs (Intel Xeon).", "LAK single point with a core hole, and its absorption at that density, in VASP, 2 runs (162 to 163 atoms): 1,763 to 2,117 s each on 16 vCPUs (AMD EPYC).", "LAK ground state, with core levels and field gradients, in VASP, 2 runs (162 to 163 atoms): 690 to 978 s each on 16 vCPUs (AMD EPYC, Intel Xeon)."]}